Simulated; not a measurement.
{"formula": "Hf3Ni4Sb4", "space_group": "I-42m", "property": "Seebeck coefficient against doping and temperature", "of": {"carriers": "electrons"}, "method": {"name": "Boltzmann equation at a constant relaxation time, on HSE06's bands with spin–orbit coupling, as our own script fitted them to its levels and r²SCAN's", "program": "The DFT code and BoltzTraP2 26.3.1", "known_error": "In our tests on 16 doped crystals with gaps under 1 eV in r²SCAN, it missed 66 measured coefficients by 20 μV/K in the median, and nine in ten by under 70."}, "notes": ["BoltzTraP2 interpolated the bands from 349 k-points that symmetry leaves distinct, and misses further points near the edges by about 3 meV.", "In an intermetallic compound of a transition metal, HSE06 can make the gap far too wide.", "Each mass is that of one parabolic band with as many electrons and the same conductivity or Seebeck coefficient. Those are of the electrons alone, and count the undoped crystal's own among them.", "The values without an axis are for grains of all orientations side by side.", "While one sign of carrier conducts, the coefficient depends on how the relaxation time changes with energy, and not on its length. The second set of values has scattering in proportion to the density of states, which in doped crystals missed measurements by more, nearly always falling short, and sometimes had the wrong sign.", "Doping only moves the Fermi level in the static crystal's bands, which is crude at 10²¹ per cm³. Phonon drag and polarons are left out, and whether the crystal can be so doped or so heated isn't calculated."], "caution": "Some of these results are doubtful; see the notes after them.", "values": {"net_doping_per_cm3": [1e+18, 1e+19, 1e+20, 1e+21], "seebeck_coefficient_microvolt_per_K": {"300 K": [-550, -353, -164, -45], "600 K": [-630, -436, -241, -87], "900 K": [-236, -468, -293, -124]}, "seebeck_coefficient_with_scattering_by_density_of_states_microvolt_per_K": {"300 K": [-494, -301, -130, -25], "600 K": [-581, -385, -194, -45], "900 K": [-363, -422, -238, -71]}, "seebeck_coefficient_by_axis_microvolt_per_K": {"a": {"300 K": [-563, -366, -173, -49], "600 K": [-641, -448, -252, -95], "900 K": [-134, -473, -306, -135]}, "c": {"300 K": [-539, -343, -156, -40], "600 K": [-620, -423, -229, -77], "900 K": [-387, -463, -278, -109]}}, "conductivity_over_relaxation_time_1e18_per_ohm_m_s": {"300 K": [0.042, 0.43, 4.6, 45], "600 K": [0.045, 0.45, 4.6, 44], "900 K": [0.12, 0.46, 4.5, 43]}, "conductivity_over_relaxation_time_by_axis_1e18_per_ohm_m_s": {"a": {"300 K": [0.029, 0.29, 3.3, 38], "600 K": [0.034, 0.34, 3.5, 38], "900 K": [0.11, 0.37, 3.6, 37]}, "c": {"300 K": [0.07, 0.7, 7.1, 59], "600 K": [0.068, 0.68, 6.7, 57], "900 K": [0.15, 0.65, 6.2, 53]}}, "undoped_seebeck_coefficient_microvolt_per_K": {"600 K": -9, "900 K": -34}, "undoped_seebeck_coefficient_with_scattering_by_density_of_states_microvolt_per_K": {"600 K": -279, "900 K": -233}, "undoped_seebeck_coefficient_by_axis_microvolt_per_K": {"a": {"600 K": 189, "900 K": 84}, "c": {"600 K": -351, "900 K": -243}}, "undoped_conductivity_over_relaxation_time_1e18_per_ohm_m_s": {"600 K": 0.0038, "900 K": 0.11}, "undoped_conductivity_over_relaxation_time_by_axis_1e18_per_ohm_m_s": {"a": {"600 K": 0.0036, "900 K": 0.11}, "c": {"600 K": 0.0042, "900 K": 0.12}}, "undoped_carriers_of_each_sign_per_cm3": {"600 K": 4.3e+16, "900 K": 1.3e+18}, "fermi_level_above_the_conduction_band_bottom_eV": {"300 K": [-0.09, -0.03, 0.05, 0.25], "600 K": [-0.24, -0.12, 0.01, 0.24], "900 K": [-0.37, -0.24, -0.05, 0.22]}, "conductivity_mass_in_electron_masses": {"300 K": [0.66, 0.66, 0.62, 0.62], "600 K": [0.62, 0.62, 0.61, 0.64], "900 K": [0.63, 0.63, 0.63, 0.66]}, "seebeck_mass_in_electron_masses": {"300 K": [1.6, 1.6, 1.5, 1.5], "600 K": [1.5, 1.5, 1.5, 1.5], "900 K": [1.5, 1.5, 1.5, 1.6]}, "highest_power_factor_over_relaxation_time_1e10_W_per_m_K2_s": {"300 K": 12, "600 K": 35, "900 K": 66}, "doping_at_that_power_factor_per_cm3": {"300 K": 1e+20, "600 K": 5e+20, "900 K": 1e+21}, "seebeck_coefficient_at_that_power_factor_microvolt_per_K": {"300 K": -143, "600 K": -119, "900 K": -124}, "gap_of_these_bands_eV": 0.84}, "structure": {"cell": {"a": 6.04, "c": 11.932}, "sites": [["Hf", "2a", 0, 0, 0], ["Hf", "4d", 0, 0.5, 0.25], ["Ni", "8i", 0.2393, 0.2393, 0.1292], ["Sb", "4c", 0, 0.5, 0], ["Sb", "4e", 0, 0, 0.2627]], "relaxed_in": "r²SCAN", "starting_structure": "a calculated one from the Open Quantum Materials Database"}, "ground_state": {"method": "r²SCAN", "program": "dft", "energy_above_hull_meV_per_atom": 0, "magnetic_order": "none"}, "notes_on_the_results": {"notes": ["The bands are r²SCAN's, corrected by a fit to HSE06's own levels at 47 k-points. Near the edges the fit misses a point that is left out of it by about 11 meV, on average.", "The bands have a gap of 0.84 eV, against a gap of 0.77 eV in r²SCAN with spin–orbit coupling. HSE06 was made self-consistent on a thin k-mesh, which can widen a narrow gap by about 0.05 eV.", "Within 0.3 eV of their bottom, the conduction bands have minima at the zone-boundary point k = (0, 0, 1) (one valley) and at the zone-boundary point k = (0, 0, 1) (one valley, shared by 2 bands, 0.03 eV higher). Here k is in the reciprocal axes of the conventional cell. Near the valence band's top the fit misses one of HSE06's own levels by 28 meV. Valleys with a barrier of under 15 meV between them count as one.", "The undoped crystal's own electrons and holes change the coefficient by 10 μV/K or more up to 10¹⁹ per cm³ at 900 K, and the second set's often at heavier doping and lower temperature too. Those values hang on the gap, and on giving electrons and holes the same relaxation time.", "The undoped values hang on the gap, and the coefficient above all on the assumption that electrons and holes have the same relaxation time. At 600 K they hold only for a perfect crystal, since a real one's defects can outnumber so few carriers. At 300 K the gap is too wide for the sums to give them.", "The highest power factor is sought among the dopings of 10¹⁷ to 10²¹ per cm³ that give the coefficient the carriers' own sign, and leave the Fermi level within 0.5 eV of the gap. At 900 K it is still rising at one of those limits.", "The remaining notes are on the crystal's structure and ground state.", "Without spin–orbit coupling, a narrow gap in r²SCAN of a compound of Sb, Te, Hg or Tl can be too wide as well as too narrow."]}, "run_times": {"this_property": ["r²SCAN+SOC single point with band energies, 11 runs (11 atoms, 5×5×5 k-mesh): from 14 s (bands at 3 k-points) to 49 s (bands at 61 k-points) on 16 vCPUs (AMD EPYC), summing to 5.9 min.", "Gaussian-process model of a hybrid's correction to the bands, 4 runs: 2 to 4 s each on 4 vCPUs (AMD EPYC), summing to 11 s.", "HSE06+SOC single point with band energies, 4 runs (11 atoms, 16 k-points, light settings): from 75 s (bands at 12 k-points) to 2.4 min (bands at 9 k-points) on 32 vCPUs, summing to 7.2 min.", "BoltzTraP2, band interpolation and Boltzmann transport (11 atoms, 18 bands, 349 irreducible k-points): 17 s on 4 vCPUs (AMD EPYC).", "BoltzTraP2, band interpolation and search for valleys (11 atoms, 18 bands, 349 irreducible k-points): 15 s on 4 vCPUs (AMD EPYC).", "Together these used 5.5 vCPU-hours."]}}